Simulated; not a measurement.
{"material": "amorphous SiO₂/largely crystalline HfO₂ with an oxide layer of 50% Ba and 50% Dy", "family": "dipole layers between amorphous silica and largely crystalline hafnia", "design": {"dopant": "Dy", "codopant": "Ba", "share": 50}, "added_cations_1e14_per_cm2": {"Ba": 3.63, "Dy": 3.63}, "method": "Learned potentials made this structure. NEP89 quenched the two films, and PET-MAD relaxed them, and then, with every mass set to 25 u, melted the middle of the stack at 5000 K, held it at 3200 K for 4.5 ps, cooled it to 1400 K in 9 ps and then to 100 K, and relaxed it. r²SCAN in our DFT code at 500 eV (PAW, Γ point, dipole correction) then relaxed it for up to 12 steps, towards 0.12 eV/Å. Atoms tagged 0 stayed where the potentials put them, and those tagged 2 moved as one body. The undoped stacks' and crystalline oxides' values were calculated beforehand in our DFT code, with the same PAW files. A threshold shift is the vacuum step of a blank, which is the same stack with a layer of HfO₂, less this stack's. The learned potential is poor for open 4f shells, so it melted Y in place of Dy, and only the DFT relaxation tells the two apart. There Dy is trivalent, with its 4f electrons held in the core, so their levels are left out of the gap.", "check_against_measurements": "This method missed its check: for six elements, differences between mean shifts were 0.32 V off, where 0.25 was allowed and predicting no change gives 0.44. That supports a large change's direction, and not its size. The other quantities are unchecked. No measured shift was compared for Ba. Measured with Dy alone, in other stacks: about −0.25 V from a 1 nm cap, of which an unknown share reached the interface (Van Elshocht et al., Journal of Vacuum Science and Technology B 27, 209, 2009).", "limits": "There is no silicon channel, gate metal or fixed charge, and the layer was put at the interface by hand. The potentials have no explicit long-range electrostatics. PET-MAD's energies favour large dipoles more than r²SCAN's do, so it probably exaggerates differences between layers. The slab's free faces can set its gap. The melt's height is fixed by an assumed volume for each oxide, which the added thickness mostly repeats.", "note": "This is one small glass. Its step scatters from glass to glass by 0.6 to 1.2 V, depending on the layer, so only the mean of many is a prediction. A state's shares are as our DFT code divides it among the atoms, and another division would give other shares.", "caution": "Some of these results are doubtful; see the notes after them.", "zero_of_the_shifts": "The blank only adds HfO₂ to HfO₂, which should shift nothing, yet its vacuum step lies 0.26 ± 0.05 V from that of the stack with no layer, for an unknown cause. So the zero of these shifts is unsure by about that much, and those from the blank were mostly more negative than the measured ones.", "threshold_shift_of_all_cells_V": {"mean": -0.98, "standard_error": 0.08, "cells": 128, "mean_from_the_stack_with_no_layer": -0.715}, "r2SCAN": {"vacuum_step_hafnia_less_silica_eV": 0.616, "slab_gap_eV": 3.409, "highest_filled_state_shares": {"O": 0.95, "Si": 0.03, "Hf": 0.0, "Ba": 0.01, "Dy": 0.01}, "lowest_empty_state_shares": {"O": 0.6, "Si": 0.38, "Hf": 0.0, "Ba": 0.01, "Dy": 0.0}, "threshold_shift_V": -2.235, "largest_force_left_eV_per_angstrom": 0.559, "dopants": {"Ba": {"effective_coordination_number": 5.69, "oxygen_bond_angstrom": 2.717, "share_of_its_oxygens_on_Si": 0.78, "share_of_its_oxygens_on_Hf": 0.39}, "Dy": {"effective_coordination_number": 5.21, "oxygen_bond_angstrom": 2.25, "share_of_its_oxygens_on_Si": 0.78, "share_of_its_oxygens_on_Hf": 0.33}}, "Si_O_Si_bridges": 38, "oxygens_on_one_Si": 20, "O_O_bonds": 0}, "structure_from_the_learned_potentials": {"cell_angstrom": [10.5, 10.5, 30.0], "elements": "O O O O O O Si Si O Si Si O Si Si O O O Si O O O O O Si O Si O O O O O O Si O O Si Si Si O Si O O O O Si O O O Si O O Si Si Si O Si O O O Si O Si O O O Si O O O Si O O O Hf O Hf O O Hf O O O O O Hf Hf O O O O O O Hf O Hf O O O O Hf O O O O O O Hf Hf Hf Hf O O Hf O O O Hf Hf O O O Hf O O O Hf Hf Hf O Hf O O O Hf Hf O O Hf O O O O O Hf Ba Dy Ba O O Dy O O O Dy O O Dy O Ba O Ba O", "tags": "010010110101110000001111100001100101110110010101000011100010001111111111211221122212122212112112111122211112121122222122212122222121121112112111111111111111111111", "positions_angstrom": [[6.141, 8.973, 7.762], [6.202, 5.214, 11.356], [9.391, 1.949, 9.522], [10.166, 5.298, 6.716], [0.876, 7.842, 10.406], [6.963, 2.756, 8.874], [8.301, 3.18, 9.7], [0.216, 4.411, 15.65], [1.742, 6.793, 5.944], [4.687, 8.549, 10.861], [8.683, 5.002, 7.322], [8.968, 0.566, 11.582], [6.774, 3.965, 12.286], [0.485, 9.348, 14.317], [5.403, 3.307, 6.916], [3.148, 7.397, 8.12], [1.824, 9.548, 8.445], [3.17, 6.574, 6.716], [3.683, 3.306, 8.894], [4.172, 9.455, 9.511], [3.95, 8.934, 12.197], [8.571, 3.074, 18.793], [10.326, 5.984, 11.77], [3.242, 3.055, 10.475], [6.313, 8.423, 11.117], [0.199, 6.823, 6.466], [8.494, 9.266, 7.038], [4.538, 7.1, 5.987], [6.724, 8.22, 5.466], [1.649, 3.032, 10.55], [3.141, 2.679, 13.756], [7.877, 6.436, 7.1], [0.592, 8.653, 9.032], [3.724, 4.575, 10.946], [10.077, 9.801, 9.515], [9.029, 0.412, 10.001], [10.379, 7.596, 11.719], [5.36, 8.994, 16.929], [7.638, 0.006, 9.276], [7.449, 8.276, 12.29], [1.902, 10.103, 14.22], [3.407, 5.007, 6.967], [8.854, 4.558, 8.895], [2.8, 6.966, 16.114], [5.357, 8.448, 6.405], [7.994, 1.699, 13.842], [4.016, 9.436, 6.747], [3.82, 1.819, 11.349], [8.147, 7.855, 6.256], [7.968, 3.675, 6.636], [6.979, 1.038, 6.929], [7.304, 10.127, 7.749], [4.348, 1.988, 12.962], [4.938, 5.543, 10.425], [9.863, 10.433, 13.852], [4.506, 4.257, 7.883], [0.11, 7.644, 7.868], [5.345, 5.358, 8.796], [6.686, 9.927, 17.097], [3.329, 9.028, 8.195], [9.567, 7.525, 5.488], [6.842, 2.643, 7.264], [8.011, 3.456, 11.26], [10.443, 3.625, 17.005], [4.3, 7.001, 10.498], [8.44, 0.389, 13.152], [4.73, 0.703, 13.866], [6.878, 4.532, 16.902], [8.888, 8.18, 11.45], [3.172, 5.414, 15.828], [0.413, 8.114, 13.157], [7.344, 4.537, 13.671], [10.381, 3.82, 24.532], [3.355, 9.644, 19.086], [8.766, 8.392, 18.84], [10.379, 0.01, 23.006], [5.13, 9.392, 22.719], [5.113, 3.03, 18.762], [5.178, 6.949, 20.373], [5.129, 6.67, 22.52], [5.13, 4.14, 22.71], [6.878, 3.821, 24.529], [9.974, 5.895, 15.665], [8.629, 9.395, 22.714], [5.182, 1.74, 20.423], [6.879, 5.259, 23.0], [10.382, 6.626, 24.472], [10.377, 1.377, 24.483], [6.978, 0.315, 20.844], [1.628, 9.39, 22.715], [10.41, 5.524, 20.85], [3.288, 5.552, 20.797], [1.629, 7.918, 24.103], [3.278, 0.244, 20.852], [3.497, 4.265, 19.142], [8.63, 4.145, 22.717], [5.241, 8.305, 18.45], [1.499, 8.4, 18.71], [6.916, 5.583, 20.825], [7.036, 9.632, 19.12], [5.137, 1.419, 22.522], [8.629, 6.672, 22.517], [3.376, 9.066, 24.534], [3.927, 9.814, 16.804], [3.418, 8.066, 20.372], [1.654, 0.392, 18.844], [6.893, 4.371, 18.932], [1.629, 2.671, 24.108], [8.648, 6.913, 20.378], [5.129, 7.919, 24.106], [10.102, 3.711, 14.33], [5.666, 2.886, 12.61], [10.382, 5.257, 23.0], [3.38, 6.623, 24.475], [1.634, 6.667, 22.517], [10.378, 9.067, 24.53], [3.379, 0.004, 23.005], [10.383, 9.599, 19.32], [6.879, 6.627, 24.474], [6.88, 9.068, 24.532], [8.63, 1.425, 22.522], [1.688, 1.743, 20.413], [1.631, 4.138, 22.713], [8.702, 5.596, 18.88], [3.381, 3.818, 24.53], [3.38, 5.256, 23.0], [8.629, 7.922, 24.102], [5.131, 2.673, 24.104], [3.382, 1.376, 24.475], [8.594, 1.773, 20.408], [1.626, 1.418, 22.525], [5.157, 5.61, 18.95], [1.744, 3.179, 18.933], [6.88, 0.01, 23.007], [10.357, 4.201, 19.061], [10.411, 0.302, 20.898], [7.471, 7.094, 13.384], [8.63, 2.672, 24.109], [5.109, 0.258, 19.085], [1.336, 5.754, 18.709], [6.884, 1.378, 24.482], [10.377, 2.805, 20.579], [3.457, 2.804, 20.695], [1.59, 6.904, 20.366], [0.875, 2.032, 12.831], [9.209, 5.63, 13.61], [8.056, 2.091, 16.304], [1.77, 4.719, 15.301], [4.392, 5.317, 14.795], [3.929, 9.262, 14.286], [6.859, 8.095, 20.495], [5.499, 8.027, 15.638], [6.868, 2.871, 20.583], [0.87, 7.189, 16.931], [0.148, 8.805, 15.765], [3.485, 4.466, 17.11], [6.303, 5.898, 15.3], [10.42, 8.09, 20.705], [3.334, 1.966, 16.259], [7.39, 9.665, 13.12], [1.097, 5.196, 9.648], [8.731, 0.408, 18.868]]}, "structure_after_r2SCAN": {"cell_angstrom": [10.5, 10.5, 30.0], "elements": "O O O O O O Si Si O Si Si O Si Si O O O Si O O O O O Si O Si O O O O O O Si O O Si Si Si O Si O O O O Si O O O Si O O Si Si Si O Si O O O Si O Si O O O Si O O O Si O O O Hf O Hf O O Hf O O O O O Hf Hf O O O O O O Hf O Hf O O O O Hf O O O O O O Hf Hf Hf Hf O O Hf O O O Hf Hf O O O Hf O O O Hf Hf Hf O Hf O O O Hf Hf O O Hf O O O O O Hf Ba Dy Ba O O Dy O O O Dy O O Dy O Ba O Ba O", "tags": "010010110101110000001111100001100101110110010101000011100010001111111111211221122212122212112112111122211112121122222122212122222121121112112111111111111111111111", "positions_angstrom": [[6.141, 8.973, 7.762], [6.24, 5.182, 11.289], [9.391, 1.949, 9.522], [10.166, 5.298, 6.716], [0.793, 7.876, 10.435], [6.963, 2.756, 8.874], [8.317, 3.183, 9.688], [0.716, 4.692, 15.176], [1.742, 6.793, 5.944], [4.568, 8.576, 10.898], [8.683, 5.002, 7.322], [9.045, 0.563, 11.568], [6.785, 3.901, 12.194], [0.507, 9.705, 14.268], [5.403, 3.307, 6.916], [3.148, 7.397, 8.12], [1.824, 9.548, 8.445], [3.17, 6.574, 6.716], [3.683, 3.306, 8.894], [4.172, 9.455, 9.511], [3.541, 8.927, 12.027], [9.304, 3.814, 18.342], [10.292, 6.163, 11.97], [3.214, 3.09, 10.428], [6.15, 8.606, 11.362], [0.199, 6.823, 6.466], [8.494, 9.266, 7.038], [4.538, 7.1, 5.987], [6.724, 8.22, 5.466], [1.619, 3.108, 10.484], [3.455, 2.669, 13.561], [7.877, 6.436, 7.1], [0.592, 8.653, 9.032], [3.712, 4.592, 10.933], [10.077, 9.801, 9.515], [9.036, 0.414, 9.991], [10.278, 7.763, 11.778], [5.903, 9.549, 16.444], [7.638, 0.006, 9.276], [7.415, 8.388, 12.361], [1.958, 10.366, 14.135], [3.407, 5.007, 6.967], [8.854, 4.558, 8.895], [2.555, 7.43, 15.493], [5.357, 8.448, 6.405], [7.902, 1.9, 13.602], [4.016, 9.436, 6.747], [3.716, 1.752, 11.169], [8.147, 7.855, 6.256], [7.968, 3.675, 6.636], [6.979, 1.038, 6.929], [7.304, 10.127, 7.749], [4.491, 1.819, 12.677], [4.949, 5.546, 10.426], [9.897, 10.867, 13.923], [4.506, 4.257, 7.883], [0.11, 7.644, 7.868], [5.345, 5.358, 8.796], [7.282, 10.399, 16.504], [3.329, 9.028, 8.195], [9.567, 7.525, 5.488], [6.842, 2.643, 7.264], [8.127, 3.536, 11.244], [11.203, 4.008, 16.6], [4.372, 7.019, 10.48], [8.472, 0.552, 13.116], [4.865, 0.468, 13.404], [7.656, 5.109, 16.361], [8.763, 8.218, 11.394], [3.306, 6.042, 15.091], [0.302, 8.558, 13.071], [7.139, 4.518, 13.632], [11.141, 4.49, 23.944], [4.039, 10.248, 18.557], [9.484, 9.026, 18.291], [11.139, 0.68, 22.419], [5.89, 10.062, 22.132], [5.83, 3.75, 18.15], [5.9, 7.606, 19.778], [5.889, 7.34, 21.933], [5.89, 4.81, 22.123], [7.637, 4.491, 23.942], [10.472, 6.149, 15.208], [9.389, 10.065, 22.126], [5.879, 2.411, 19.836], [7.639, 5.929, 22.413], [11.142, 7.296, 23.884], [11.137, 2.047, 23.896], [7.716, 0.96, 20.26], [2.388, 10.06, 22.127], [11.153, 6.167, 20.293], [4.096, 6.217, 20.194], [2.388, 8.588, 23.516], [4.028, 0.941, 20.27], [4.182, 5.003, 18.511], [9.39, 4.815, 22.13], [5.883, 8.962, 18.021], [2.2, 8.993, 18.194], [7.715, 6.223, 20.148], [7.726, 10.255, 18.562], [5.897, 2.089, 21.935], [9.389, 7.343, 21.93], [4.136, 9.736, 23.946], [4.456, 10.341, 16.42], [4.139, 8.725, 19.897], [2.362, 1.033, 18.266], [7.573, 4.975, 18.38], [2.389, 3.341, 23.521], [9.412, 7.559, 19.8], [5.889, 8.589, 23.519], [10.343, 3.826, 14.117], [5.75, 2.717, 12.146], [11.142, 5.927, 22.413], [4.14, 7.294, 23.888], [2.394, 7.337, 21.93], [11.138, 9.738, 23.943], [4.139, 0.674, 22.418], [11.107, 10.24, 18.729], [7.639, 7.297, 23.887], [7.64, 9.738, 23.945], [9.39, 2.095, 21.935], [2.456, 2.389, 19.849], [2.391, 4.808, 22.126], [9.733, 6.37, 18.164], [4.141, 4.488, 23.943], [4.14, 5.926, 22.413], [9.388, 8.593, 23.515], [5.891, 3.343, 23.517], [4.142, 2.046, 23.888], [9.315, 2.409, 19.844], [2.385, 2.088, 21.938], [5.886, 6.311, 18.275], [2.541, 3.773, 18.317], [7.64, 0.68, 22.42], [11.15, 4.786, 18.567], [11.137, 0.944, 20.298], [7.461, 7.171, 13.417], [9.39, 3.342, 23.522], [5.83, 0.944, 18.488], [2.2, 6.303, 18.217], [7.644, 2.048, 23.895], [11.153, 3.42, 20.042], [4.194, 3.524, 20.09], [2.346, 7.57, 19.812], [1.118, 2.003, 12.701], [9.038, 5.598, 13.638], [8.536, 2.507, 15.908], [2.235, 4.882, 14.633], [4.392, 6.4, 13.971], [3.858, 9.156, 14.12], [7.595, 8.739, 19.934], [5.756, 8.39, 15.363], [7.562, 3.502, 20.006], [0.749, 7.55, 16.775], [0.184, 9.271, 15.753], [4.198, 5.324, 16.299], [6.202, 6.234, 15.139], [11.144, 8.736, 20.135], [3.551, 2.441, 15.995], [7.587, 9.734, 13.222], [1.044, 5.315, 9.833], [9.404, 1.066, 18.266]]}, "notes_on_the_results": {"known_limit": "Where our DFT code holds a lanthanide's 4f shell in the core, it uses pslibrary's PAW files with an added f projector. That projector was set by agreement with VASP, so a repeat in VASP isn't wholly independent. "}, "run_times": ["melt and quench of 2 cells with the learned potential PET-MAD, 64 runs (162 atoms): 2,044 to 5,319 s each on 4 vCPUs (AMD EPYC, Intel Xeon).", "r²SCAN relaxation in our DFT code, 128 runs (162 atoms): 120 to 1,355 s each on 16 vCPUs (AMD EPYC, Intel Xeon).", "HSE06 single point in our DFT code, 4 runs (162 atoms): 487 to 841 s each on 16 vCPUs (AMD EPYC)."]}